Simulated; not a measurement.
{"material": "amorphous SiO₂/largely crystalline HfO₂ with an oxide layer of 75% Sr and 25% Lu", "family": "dipole layers between amorphous silica and largely crystalline hafnia", "design": {"dopant": "Sr", "codopant": "Lu", "share": 25}, "added_cations_1e14_per_cm2": {"Lu": 1.81, "Sr": 5.44}, "method": "Learned potentials made this structure. NEP89 quenched the two films, and PET-MAD relaxed them, and then, with every mass set to 25 u, melted the middle of the stack at 5000 K, held it at 3200 K for 4.5 ps, cooled it to 1400 K in 9 ps and then to 100 K, and relaxed it. r²SCAN at 500 eV (PAW, Γ point, dipole correction) then relaxed it for up to 12 steps, towards 0.12 eV/Å. Atoms tagged 0 stayed where the potentials put them, and those tagged 2 moved as one body. The undoped stacks' and crystalline oxides' values were calculated beforehand in the DFT code, with the same PAW files. A threshold shift is the vacuum step of a blank, which is the same stack with a layer of HfO₂, less this stack's.", "check_against_measurements": "This method missed its check: for six elements, differences between mean shifts were 0.32 V off, where 0.25 was allowed and predicting no change gives 0.44. That supports a large change's direction, and not its size. The other quantities are unchecked. No measured shift was compared for Lu. Measured with Sr alone, in other stacks: the most negative of five caps of unknown dose (Kirsch et al., Applied Physics Letters, 2008), whose shifts were 0.25 to 0.6 V in size (Sivasubramani et al., VLSI Symposium 2007).", "limits": "There is no silicon channel, gate metal or fixed charge, and the layer was put at the interface by hand. The potentials have no explicit long-range electrostatics. PET-MAD's energies favour large dipoles more than r²SCAN's do, so it probably exaggerates differences between layers. The slab's free faces can set its gap. The melt's height is fixed by an assumed volume for each oxide, which the added thickness mostly repeats.", "note": "This is one small glass. Its step scatters from glass to glass by 0.6 to 1.2 V, depending on the layer, so only the mean of many is a prediction. A state's shares are as the DFT code divides it among the atoms, and another division would give other shares.", "zero_of_the_shifts": "The blank only adds HfO₂ to HfO₂, which should shift nothing, yet its vacuum step lies 0.26 ± 0.05 V from that of the stack with no layer, for an unknown cause. So the zero of these shifts is unsure by about that much, and those from the blank were mostly more negative than the measured ones.", "threshold_shift_of_all_cells_V": {"mean": -1.041, "standard_error": 0.085, "cells": 128, "mean_from_the_stack_with_no_layer": -0.776}, "r2SCAN": {"vacuum_step_hafnia_less_silica_eV": 0.433, "slab_gap_eV": 3.21, "highest_filled_state_shares": {"Si": 0.01, "O": 0.92, "Hf": 0.03, "Sr": 0.01, "Lu": 0.03}, "lowest_empty_state_shares": {"Si": 0.05, "O": 0.52, "Hf": 0.03, "Sr": 0.4, "Lu": 0.01}, "threshold_shift_V": -2.274, "largest_force_left_eV_per_angstrom": 1.197, "dopants": {"Lu": {"effective_coordination_number": 5.13, "oxygen_bond_angstrom": 2.19, "share_of_its_oxygens_on_Si": 0.3, "share_of_its_oxygens_on_Hf": 0.5}, "Sr": {"effective_coordination_number": 5.23, "oxygen_bond_angstrom": 2.524, "share_of_its_oxygens_on_Si": 0.56, "share_of_its_oxygens_on_Hf": 0.44}}, "Si_O_Si_bridges": 44, "oxygens_on_one_Si": 8, "O_O_bonds": 0}, "structure_from_the_learned_potentials": {"cell_angstrom": [10.5, 10.5, 29.0], "elements": "Si O O O O Si Si O O O Si O Si O O Si Si O Si Si O O O O O O O Si O O Si O O O O O O O Si O Si Si O O Si O Si O O O O Si O O O O Si O O O Si O O Si O O Si O O Si Si Si O O O O Hf O O Hf Hf O O O O O Hf O O O O O Hf O O O Hf O O O O O O Hf O O Hf Hf Hf O O O O O Hf O O Hf Hf Hf O O Hf O O Hf O O O O Hf Hf O O Hf O Hf O Hf Hf O Hf Hf O Sr O Sr O Sr O O Sr O Sr O Lu Sr O Lu O O", "tags": "11111010010010001101010101001101001111001001101010010010000111100101101111211121121112111212112221221111212212122111111222222121212211222212222211111111111111111", "positions_angstrom": [[8.959, 4.462, 11.303], [8.781, 7.638, 12.803], [9.775, 9.733, 11.735], [6.378, 1.648, 10.23], [0.586, 6.13, 12.55], [1.683, 9.349, 5.809], [9.157, 6.879, 9.437], [3.358, 4.165, 8.405], [4.925, 0.256, 5.566], [8.451, 8.139, 10.15], [9.61, 0.079, 5.993], [5.833, 0.377, 8.033], [2.901, 8.186, 16.073], [0.012, 7.313, 8.685], [5.95, 8.423, 5.237], [5.747, 9.278, 8.303], [7.852, 2.159, 9.868], [2.723, 7.675, 17.681], [7.364, 8.308, 6.081], [4.869, 1.764, 10.914], [2.105, 6.207, 7.652], [6.602, 5.415, 15.067], [8.967, 1.576, 5.815], [10.397, 2.485, 14.055], [4.511, 8.769, 7.358], [5.654, 8.846, 9.805], [7.072, 8.589, 7.664], [4.584, 9.181, 5.764], [9.057, 1.262, 10.489], [0.896, 1.305, 11.895], [1.116, 0.447, 8.114], [1.848, 3.792, 12.698], [8.209, 4.13, 6.505], [3.106, 8.949, 5.086], [9.724, 6.189, 14.803], [3.137, 5.94, 12.267], [4.812, 2.707, 12.17], [4.688, 0.209, 11.468], [8.014, 2.541, 6.737], [8.266, 6.064, 8.406], [8.51, 8.757, 11.63], [0.682, 6.831, 7.281], [0.907, 7.991, 6.202], [7.848, 3.666, 10.501], [5.44, 9.333, 11.303], [1.533, 2.036, 8.099], [0.567, 2.711, 12.647], [8.243, 2.182, 8.309], [1.652, 5.142, 10.222], [2.145, 10.183, 7.121], [6.48, 2.259, 6.33], [10.424, 0.479, 10.892], [10.131, 0.107, 7.551], [10.202, 5.732, 6.625], [8.631, 5.014, 12.815], [7.892, 6.78, 5.912], [8.597, 5.654, 6.856], [3.987, 2.076, 7.139], [8.492, 9.428, 5.674], [9.436, 5.814, 10.593], [1.742, 5.214, 11.856], [3.833, 6.4, 9.788], [10.219, 3.505, 11.496], [5.31, 1.259, 6.77], [0.48, 10.253, 5.115], [3.714, 1.987, 9.743], [3.064, 2.584, 8.337], [0.901, 0.007, 9.678], [4.51, 8.151, 11.917], [2.675, 5.5, 8.972], [4.364, 6.571, 11.341], [9.625, 6.288, 13.228], [0.383, 7.959, 19.909], [0.233, 3.727, 16.463], [1.938, 9.311, 22.1], [8.79, 0.236, 18.322], [7.183, 9.23, 18.331], [4.152, 7.293, 15.432], [8.937, 9.311, 22.099], [3.737, 9.36, 18.578], [1.914, 6.6, 19.518], [3.689, 8.984, 23.913], [5.459, 0.106, 18.171], [2.029, 4.805, 18.378], [0.067, 0.318, 20.306], [1.934, 1.338, 21.899], [10.412, 4.353, 18.282], [0.104, 5.408, 20.207], [3.728, 5.428, 20.158], [5.438, 4.059, 22.099], [3.904, 3.957, 16.182], [8.938, 4.062, 22.102], [5.328, 6.791, 19.866], [1.908, 10.328, 18.604], [3.687, 1.292, 23.853], [0.187, 6.544, 23.864], [3.689, 10.423, 22.382], [8.545, 5.48, 18.181], [7.188, 6.542, 23.858], [1.939, 4.062, 22.097], [7.197, 7.898, 19.888], [7.143, 0.149, 20.221], [3.82, 0.163, 20.229], [5.512, 1.453, 19.811], [0.19, 3.733, 23.912], [5.372, 8.079, 18.23], [5.437, 7.838, 23.489], [0.187, 10.425, 22.383], [7.115, 4.098, 18.813], [7.186, 3.733, 23.914], [3.783, 2.703, 20.001], [0.187, 8.986, 23.912], [8.935, 1.339, 21.902], [7.185, 2.701, 20.241], [3.806, 3.915, 18.288], [5.498, 5.39, 18.263], [2.749, 2.123, 17.791], [8.918, 1.608, 19.768], [9.008, 6.808, 19.748], [8.937, 7.839, 23.49], [8.939, 6.59, 21.905], [3.689, 6.542, 23.861], [5.437, 2.587, 23.488], [5.435, 1.338, 21.902], [0.187, 1.292, 23.855], [2.085, 1.549, 19.717], [7.186, 8.984, 23.913], [0.372, 6.395, 17.701], [5.435, 6.586, 21.905], [3.56, 7.934, 20.021], [8.938, 2.587, 23.488], [1.937, 7.84, 23.493], [8.681, 2.995, 18.152], [7.146, 5.439, 20.324], [0.188, 5.177, 22.39], [5.439, 9.309, 22.097], [3.689, 5.176, 22.388], [7.188, 1.291, 23.86], [0.015, 9.571, 18.703], [7.188, 5.174, 22.387], [1.936, 6.59, 21.908], [1.938, 2.587, 23.485], [7.189, 10.425, 22.386], [3.688, 3.733, 23.913], [4.761, 4.397, 13.721], [0.142, 9.663, 16.699], [4.588, 1.432, 16.338], [5.66, 2.767, 18.131], [1.861, 5.346, 15.805], [5.686, 5.923, 11.922], [0.353, 2.631, 19.415], [0.88, 1.371, 16.199], [1.547, 7.764, 15.324], [8.662, 4.013, 15.261], [9.01, 8.212, 18.256], [9.967, 7.724, 16.322], [6.369, 7.461, 13.764], [7.232, 8.328, 16.388], [5.837, 6.662, 16.579], [3.398, 9.73, 16.334], [6.973, 9.281, 12.005]]}, "structure_after_r2SCAN": {"cell_angstrom": [10.5, 10.5, 29.0], "elements": "Si O O O O Si Si O O O Si O Si O O Si Si O Si Si O O O O O O O Si O O Si O O O O O O O Si O Si Si O O Si O Si O O O O Si O O O O Si O O O Si O O Si O O Si O O Si Si Si O O O O Hf O O Hf Hf O O O O O Hf O O O O O Hf O O O Hf O O O O O O Hf O O Hf Hf Hf O O O O O Hf O O Hf Hf Hf O O Hf O O Hf O O O O Hf Hf O O Hf O Hf O Hf Hf O Hf Hf O Sr O Sr O Sr O O Sr O Sr O Lu Sr O Lu O O", "tags": "11111010010010001101010101001101001111001001101010010010000111100101101111211121121112111212112221221111212212122111111222222121212211222212222211111111111111111", "positions_angstrom": [[8.91, 4.455, 11.27], [8.841, 7.613, 12.808], [9.783, 9.726, 11.736], [6.369, 1.609, 10.254], [0.529, 6.014, 12.62], [1.683, 9.349, 5.809], [9.162, 6.869, 9.442], [3.358, 4.165, 8.405], [4.925, 0.256, 5.566], [8.463, 8.116, 10.173], [9.61, 0.079, 5.993], [5.833, 0.377, 8.033], [2.443, 8.018, 16.124], [0.012, 7.313, 8.685], [5.95, 8.423, 5.237], [5.747, 9.278, 8.303], [7.828, 2.136, 9.865], [2.231, 7.521, 17.74], [7.364, 8.308, 6.081], [4.844, 1.708, 10.931], [2.105, 6.207, 7.652], [6.185, 5.072, 15.099], [8.967, 1.576, 5.815], [10.358, 2.511, 14.037], [4.511, 8.769, 7.358], [5.674, 8.845, 9.803], [7.072, 8.589, 7.664], [4.584, 9.181, 5.764], [9.044, 1.246, 10.476], [0.877, 1.303, 11.878], [1.116, 0.447, 8.114], [1.841, 3.746, 12.625], [8.209, 4.13, 6.505], [3.106, 8.949, 5.086], [9.459, 6.021, 14.832], [3.044, 5.968, 12.226], [4.74, 2.635, 12.189], [4.687, 0.139, 11.471], [8.014, 2.541, 6.737], [8.266, 6.064, 8.406], [8.529, 8.735, 11.659], [0.682, 6.831, 7.281], [0.907, 7.991, 6.202], [7.818, 3.66, 10.447], [5.467, 9.269, 11.328], [1.533, 2.036, 8.099], [0.532, 2.702, 12.63], [8.243, 2.182, 8.309], [1.615, 5.132, 10.191], [2.145, 10.183, 7.121], [6.48, 2.259, 6.33], [10.412, 0.467, 10.886], [10.131, 0.107, 7.551], [10.202, 5.732, 6.625], [8.505, 5.032, 12.748], [7.892, 6.78, 5.912], [8.597, 5.654, 6.856], [3.987, 2.076, 7.139], [8.492, 9.428, 5.674], [9.463, 5.777, 10.559], [1.688, 5.188, 11.829], [3.814, 6.4, 9.772], [10.164, 3.498, 11.497], [5.31, 1.259, 6.77], [0.48, 10.253, 5.115], [3.714, 1.949, 9.726], [3.064, 2.584, 8.337], [0.899, -0.002, 9.671], [4.579, 8.052, 11.921], [2.675, 5.5, 8.972], [4.338, 6.496, 11.339], [9.575, 6.22, 13.272], [-0.155, 7.838, 19.966], [-0.296, 3.562, 16.556], [1.406, 9.191, 22.197], [8.249, 0.146, 18.503], [6.651, 9.201, 18.751], [3.686, 7.073, 15.557], [8.404, 9.191, 22.196], [3.229, 9.229, 18.612], [1.387, 6.486, 19.585], [3.156, 8.864, 24.01], [4.951, -0.006, 18.302], [1.495, 4.702, 18.431], [-0.422, 0.206, 20.387], [1.401, 1.218, 21.996], [9.872, 4.256, 18.356], [-0.434, 5.292, 20.287], [3.197, 5.314, 20.234], [4.905, 3.939, 22.196], [3.366, 3.803, 16.253], [8.406, 3.943, 22.199], [4.806, 6.652, 19.939], [1.384, 10.184, 18.645], [3.154, 1.172, 23.95], [-0.346, 6.424, 23.96], [3.156, 10.304, 22.479], [7.991, 5.386, 18.283], [6.655, 6.423, 23.955], [1.406, 3.942, 22.194], [6.651, 7.805, 20.171], [6.559, 0.009, 20.36], [3.274, 0.04, 20.3], [4.935, 1.383, 19.92], [-0.343, 3.613, 24.009], [5.011, 7.963, 18.249], [4.904, 7.718, 23.586], [-0.346, 10.306, 22.48], [6.584, 3.973, 18.894], [6.653, 3.613, 24.011], [3.239, 2.604, 20.094], [-0.346, 8.866, 24.009], [8.402, 1.219, 21.999], [6.655, 2.56, 20.317], [3.272, 3.809, 18.351], [4.969, 5.258, 18.331], [2.274, 1.966, 17.89], [8.472, 1.559, 19.885], [8.466, 6.675, 19.862], [8.404, 7.719, 23.586], [8.406, 6.47, 22.002], [3.156, 6.422, 23.958], [4.904, 2.467, 23.585], [4.902, 1.218, 21.999], [-0.346, 1.172, 23.952], [1.568, 1.393, 19.816], [6.653, 8.864, 24.01], [-0.214, 6.298, 17.772], [4.902, 6.466, 22.002], [3.079, 7.819, 20.05], [8.405, 2.467, 23.585], [1.404, 7.72, 23.59], [8.186, 2.893, 18.289], [6.61, 5.309, 20.405], [-0.345, 5.058, 22.487], [4.906, 9.189, 22.194], [3.156, 5.056, 22.484], [6.655, 1.171, 23.956], [-0.52, 9.446, 18.778], [6.655, 5.054, 22.484], [1.403, 6.47, 22.005], [1.405, 2.467, 23.582], [6.656, 10.305, 22.482], [3.154, 3.613, 24.01], [4.318, 4.271, 13.799], [-0.486, 9.545, 16.783], [4.115, 1.325, 16.436], [5.12, 2.648, 18.225], [1.331, 5.272, 15.914], [5.583, 5.707, 11.883], [-0.138, 2.53, 19.512], [0.484, 1.218, 16.307], [1.089, 7.689, 15.35], [8.329, 3.839, 15.136], [8.36, 8.13, 18.401], [9.24, 7.623, 16.396], [6.531, 7.062, 13.724], [7.087, 7.732, 15.962], [5.452, 6.473, 16.583], [2.972, 9.558, 16.423], [6.996, 9.236, 12.02]]}, "run_times": ["melt and quench of 2 cells with the learned potential PET-MAD, 64 runs (161 atoms): 2,335 to 5,266 s each on 4 vCPUs (AMD EPYC, Intel Xeon).", "r²SCAN relaxation, 128 runs (161 atoms): 110 to 1,275 s each on 16 vCPUs (AMD EPYC, Intel Xeon).", "HSE06 single point, 4 runs (161 atoms): 382 to 676 s each on 16 vCPUs (AMD EPYC)."]}